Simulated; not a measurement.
{"formula": "Hf", "space_group": "P6_3/mmc", "property": "Bader charges", "method": {"name": "r²SCAN, with Bader's analysis of the density", "program": "our DFT code", "known_error": "In our tests on over 100 crystals, our DFT code's and VASP's mean charges of an element differed by 0.01 e in the median, and by about 0.3 e at most, in perchlorates, where our DFT code's match a calculation with all the electrons."}, "notes": ["Sites are numbered by element in the order of the structure's list, and are given only where an element's atoms differ by 0.05 e or more.", "A Bader charge is not an oxidation state: in a salt it's usually smaller, and in an alloy it also counts how the atoms share the space.", "Our own script averages the atoms' charges, and gives any maximum of the density on a bond between two like atoms of a non-metal or metalloid to those atoms.", "Electrons between the atoms, as in an electride, count as an atom's unless the density has a maximum there.", "The values leave out spin–orbit coupling.", "The remaining notes are on the crystal's structure and ground state.", "A crystal with this formula and space group has been made, but this one began from another, predicted structure, and needn't have the same arrangement of atoms."], "structure": {"cell": {"a": 3.184, "c": 15.374}, "sites": [["Hf", "2b", 0, 0, 0.25], ["Hf", "4f", "1/3", "2/3", 0.083]], "relaxed_in": "r²SCAN", "starting_structure": "a calculated one from the Alexandria database"}, "values": {"mean_charges_e": {"Hf": 0.0}, "charges_of_unlike_sites_e": {"Hf1": -0.2, "Hf2": 0.11}, "mean_basin_volumes_Å3": {"Hf": 22.5}}, "ground_state": {"method": "r²SCAN", "program": "our DFT code", "energy_above_hull_meV_per_atom": 65, "magnetic_order": "none"}, "notes_on_the_results": {"notes": ["The remaining notes are on the crystal's structure and ground state.", "Another structure of this formula, a measured one (COD 1539076) in space group P6_3/mmc too but with its atoms arranged differently, lies 65 meV per atom below the crystal."]}, "run_times": {"this_property": ["Our DFT code, r²SCAN single point with Bader charges (6 atoms, 1,024 k-points): 33 s on 4 vCPUs (AMD EPYC)."]}}